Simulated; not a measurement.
{"formula": "Ta2Nb3Ru", "space_group": "Cmmm", "property": "plasma frequency and Fermi velocity", "method": {"name": "r²SCAN", "program": "The DFT code and BoltzTraP2 26.3.1", "known_error": "In our tests on 28 metals, its plasma frequencies missed the measured ones by 13% in the median and were mostly too high, most of all in the magnets Fe and FeSn, at 1.7 and 2.6 times the measured."}, "notes": ["BoltzTraP2 interpolated the bands from 3210 irreducible k-points. The sums over the Fermi surface are at 300 K, without spin–orbit coupling. The plasma frequency is Drude's, unscreened. All electrons are taken to have one mean free path λ, which isn't calculated. Correlations that make electrons heavier are left out."], "structure": {"cell": {"a": 4.581, "b": 13.71, "c": 6.559}, "sites": [["Ta", "2a", 0, 0, 0], ["Ta", "2d", 0, 0, 0.5], ["Ta", "4i", 0, 0.3322, 0], ["Nb", "4l", 0, 0.5, 0.255], ["Nb", "8n", 0, 0.1687, 0.257], ["Ru", "4j", 0, 0.3324, 0.5]], "relaxed_in": "r²SCAN", "starting_structure": "a calculated one from the Alexandria database"}, "values": {"plasma_frequency_eV": 5.53, "rms_fermi_velocity_1e5_m_per_s": 5.57, "resistivity_times_mean_free_path_1e-16_ohm_m2": 9.67, "lowest_plasma_frequency_eV": 5.03, "highest_plasma_frequency_eV": 6.28, "resistivity_times_mean_free_path_along_best_axis_1e-16_ohm_m2": 7.75, "resistivity_times_mean_free_path_along_worst_axis_1e-16_ohm_m2": 11.2}, "ground_state": {"method": "r²SCAN", "program": "dft", "energy_above_hull_meV_per_atom": 43, "magnetic_order": "none"}, "notes_on_the_results": {"notes": ["The plasma frequency is 6.28 eV along c, 5.20 along a and 5.03 along b, with a root mean square of 5.53. On their own k-mesh, these sums have 0.65 states per eV and atom at the Fermi level.", "The resistivity times λ is 7.75 × 10⁻¹⁶ Ω m² along c, 10.9 along a and 11.2 along b, with a harmonic mean of 9.67."]}, "run_times": {"this_property": ["r²SCAN single point with band energies, 11 runs (12 atoms, 216 k-points): from 11 s (bands at 72 k-points) to 44 s (bands at 1,134 k-points) on 16 vCPUs (AMD EPYC), summing to 4.5 min.", "BoltzTraP2, band interpolation and Boltzmann transport, 4 runs (12 atoms): from 5 s (10 bands, 72 irreducible k-points) to 11 s (11 bands, 1,134 irreducible k-points) on 4 vCPUs (Intel Xeon), summing to 29 s.", "BoltzTraP2, band interpolation and Boltzmann transport (12 atoms, 11 bands, 3,210 irreducible k-points): 47 s on 32 vCPUs (AMD EPYC).", "Together these used 99 vCPU-minutes."]}}